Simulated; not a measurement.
{"formula": "Na3LiMn2O6", "space_group": "C2/m", "property": "relaxed structure and formation energy", "method": {"name": "r²SCAN+U (U = 1.7 eV on Mn)", "program": "dft", "known_error": "On oxides and halides with a U in our tests, it missed measured formation enthalpies by 0.03 eV per atom and volumes by 1% on average. Its competing phases and elements may have used any of our builds. Put on one zero, their energies agreed within 0.13 meV per atom in nine of ten, but about one magnetic run in fifty ended in another state."}, "notes": ["A learned potential took the relaxation's first steps, and DFT finished it. No distortion of lower symmetry was looked for, except any that an order of spins or orbitals brings, so the crystal may be unstable against one.", "The hull is built from a list of measured and predicted phases of these elements, in the same method. Most of those were relaxed by a learned potential and then loosely by DFT, which in a few left the potential's cell as it was.", "The energies of the metals with a U, and of O₂, F₂ and Cl₂, each have a shift that is fitted to measured formation enthalpies.", "A label such as Na1 counts that element's sites, in the structure's order.", "The formation energy is relative to bcc Na, bcc Li, Mn's fitted energy and O₂'s fitted energy.", "In our tests on oxides, the gap in r²SCAN with a U missed measured ones by 0.5 eV on average, and was about as often too wide as too narrow.", "r²SCAN+U can choose the wrong magnetic order, or give one to a crystal that really has none."], "structure": {"cell": {"a": 5.157, "b": 8.952, "c": 5.352, "beta": 106.49}, "sites": [["Na", "2a", 0, 0, 0], ["Na", "4h", 0, 0.1561, 0.5], ["Li", "2d", 0, 0.5, 0.5], ["Mn", "4g", 0, 0.3327, 0], ["O", "4i", 0.3227, 0, 0.7838], ["O", "8j", 0.2504, 0.3132, 0.7961]], "relaxed_in": "r²SCAN+U (U = 1.7 eV on Mn)", "before_relaxation": {"source": "a calculated one from the Open Quantum Materials Database", "space_group": "C2/m", "cell": {"a": 5.178, "b": 8.958, "c": 5.317, "beta": 107.24}, "sites": [["Na", "2a", 0, 0, 0], ["Na", "4h", 0, 0.1545, 0.5], ["Li", "2d", 0, 0.5, 0.5], ["Mn", "4g", 0, 0.3324, 0], ["O", "4i", 0.3171, 0, 0.7802], ["O", "8j", 0.2475, 0.3153, 0.7908]]}}, "values": {"formation_energy_eV_per_atom": -1.979, "energy_above_hull_meV_per_atom": 47, "band_gap_eV": 2.53, "gap_is_direct": false, "least_direct_gap_eV": 2.59, "density_g_per_cm3": 3.95, "volume_Å3_per_atom": 9.87, "magnetic_order": "antiferromagnetic", "kind_of_order_is_decided_in_this_method": true, "net_moment_μB_per_formula_unit": 0.0, "dimensions_of_bonding": 3, "is_polar": false, "nearest_neighbours_Å": {"Mn–O": 1.92, "Li–O": 1.98, "Na–O": 2.2}, "neighbours": {"Na1": "6 O (4 at 2.20 and 2 at 2.28 Å) [NaO₆ octahedron, angles 81 to 99°]", "Na2": "6 O (2 at 2.24, 2 at 2.32 and 2 at 2.37 Å) [NaO₆ octahedron, angles 76 to 108°]", "Li": "6 O (2 at 1.98 and 4 at 2.41 Å, the nearest two 180° apart) [LiO₆ octahedron, uneven bonds, angles 77 to 103°]", "Mn": "6 O (2 at 1.92, 2 at 1.94 and 2 at 1.95 Å) [MnO₆ octahedron, angles 79 to 97°]", "O1": "2 Mn at 1.95 Å, 1 Li at 1.98 Å and 3 Na (1 at 2.28 and 2 at 2.37 Å)", "O2": "2 Mn at 1.92 and 1.94 Å (101° apart), 3 Na (1 at 2.20, 1 at 2.24 and 1 at 2.32 Å) and 1 Li at 2.41 Å"}, "shortest_distances_of_other_pairs_Å": {"Na–Na": 2.8, "Na–Li": 2.93, "Mn–Mn": 2.97, "Na–Mn": 2.98, "Li–Mn": 3.07}, "lowest_mixture_of_other_formulas": [{"formula": "Na2MnO3", "space_group": "C2/m", "share_of_atoms": 0.75, "formation_energy_eV_per_atom": -1.938, "structure_is_from": "the Materials Project"}, {"formula": "Li2MnO3", "space_group": "C2/m", "share_of_atoms": 0.25, "formation_energy_eV_per_atom": -2.198, "structure_is_from": "the Materials Project"}], "energy_above_that_mixture_meV_per_atom": 24}, "notes_on_the_results": {"notes": ["Through its 6 O, Na1 shares edges with 4 Na, 2 Li and 6 Mn, and corners with 4 Na (Na–O–Na 166°) and 2 Li. Through its 6 O, Na2 shares edges with 5 Na, 3 Li and 4 Mn, and corners with 2 Na (Na–O–Na 166°) and 4 Mn. Through its 6 O, Li shares edges with 8 Na and 4 Mn, and corners with 2 Na and 4 Mn. Through its 6 O, Mn shares edges with 7 Na, 2 Li and 3 Mn, and corners with 4 Na and 2 Li.", "The crystal lies 47 meV per atom above another structure of this formula, one from Alexandria in space group C2/m too but with its atoms arranged differently. That structure has a formation energy of −2.026 eV per atom and 9.7 Å³ per atom, and is listed with 12 atoms in its primitive cell. On its own mesh of k-points, that structure's gap is 2.4 eV in r²SCAN+U (a full calculation may find another magnetic order, and a gap that differs by about 1 eV).", "Occupations of the d shells' natural orbitals, out of 1 for each spin, with U = 1.7 eV on Mn: Mn, majority 1.00, 0.99 × 2, 0.50 × 2 and minority 0.32, 0.31, 0.13 × 2, 0.11.", "The band gap is indirect, from a point near k = (0.31, 1, −0.19) to a point near k = (0.72, 0, −0.31). The least direct gap lies at a point near k = (0.68, 0, −0.3). Here k is in the reciprocal axes of the conventional cell."]}, "run_times": {"relaxation_and_ground_state": ["The learned potential PET-OMat, first guess at the structure, which DFT may not use (12 atoms): 12 s on 4 vCPUs (AMD EPYC).", "r²SCAN+U single point, 10 runs: from 9 s (12 atoms, 100 k-points, light settings) to 23 s (24 atoms, 45 k-points, spin-polarised, light settings) on 4 vCPUs (Intel Xeon), summing to 2.5 min.", "r²SCAN+U single point, 10 runs (spin-polarised): from 7 s (24 atoms, 50 k-points, light settings) to 27 s (12 atoms, 7×7×7 k-mesh) on 16 vCPUs (Intel Xeon), summing to 2.0 min.", "r²SCAN+U relaxation, 2 runs (12 atoms, spin-polarised): 10 s (100 k-points, 4 steps) and 11 s (80 k-points, 6 steps) on 16 vCPUs (Intel Xeon).", "r²SCAN+U single point with band energies, 3 runs (12 atoms, 7×7×7 k-mesh, spin-polarised): from 14 s (bands at 152 k-points) to 29 s (bands at 27 k-points) on 16 vCPUs, summing to 65 s.", "Together these used 66 vCPU-minutes."]}}